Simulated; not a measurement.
{"formula": "Rb4AsCl", "space_group": "I4_1/amd", "property": "Bader charges", "method": {"name": "r²SCAN+rVV10, with Bader's analysis of the density", "program": "our DFT code", "known_error": "In our tests on over 100 crystals, our DFT code's and VASP's mean charges of an element differed by 0.01 e in the median, and by about 0.3 e at most, in perchlorates, where our DFT code's match a calculation with all the electrons."}, "notes": ["A Bader charge is not an oxidation state: in a salt it's usually smaller, and in an alloy it also counts how the atoms share the space.", "Our own script averages the atoms' charges, and gives any maximum of the density on a bond between two like atoms of a non-metal or metalloid to those atoms."], "caution": "The crystal's structure or ground state is in some doubt; see the notes after the results.", "values": {"mean_charges_e": {"Rb": 0.72, "As": -1.98, "Cl": -0.9}, "mean_basin_volumes_Å3": {"Rb": 34.3, "As": 66.7, "Cl": 42.7}}, "structure": {"origin_choice": 2, "cell": {"a": 7.951, "c": 16.263}, "sites": [["Rb", "16f", 0.2458, 0, 0], ["As", "4a", 0, 0.75, 0.125], ["Cl", "4b", 0, 0.25, 0.375]], "relaxed_in": "r²SCAN+rVV10", "starting_structure": "a calculated one from the Alexandria database"}, "ground_state": {"method": "r²SCAN+rVV10", "program": "our DFT code", "energy_above_hull_meV_per_atom": 39, "magnetic_order": "none"}, "notes_on_the_results": {"notes": ["The basins leave out 4% of the cell, where the density is under 0.001 electrons per bohr³.", "The remaining notes are on the crystal's structure and ground state.", "The crystal's relaxation began in space group C2/c with 12 atoms in the primitive cell, and ended within 0.03 Å of the higher symmetry of space group I4_1/amd.", "In r²SCAN+rVV10, a gap as narrow as this crystal's is often half the real one, or less."]}, "run_times": {"this_property": ["Our DFT code, r²SCAN+rVV10 single point with Bader charges (12 atoms, 75 k-points): 26 s on 16 vCPUs (Intel Xeon)."]}}